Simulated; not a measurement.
{"formula": "Y2Mg2Pd3", "space_group": "C2/m", "property": "Bader charges", "method": {"name": "r²SCAN, with Bader's analysis of the density", "program": "our DFT code", "known_error": "In our tests on over 100 crystals, our DFT code's and VASP's mean charges of an element differed by 0.01 e in the median, and by about 0.3 e at most, in perchlorates, where our DFT code's match a calculation with all the electrons."}, "notes": ["Sites are numbered by element in the order of the structure's list, and are given only where an element's atoms differ by 0.05 e or more.", "A Bader charge is not an oxidation state: in a salt it's usually smaller, and in an alloy it also counts how the atoms share the space.", "Our own script averages the atoms' charges, and gives any maximum of the density on a bond between two like atoms of a non-metal or metalloid to those atoms.", "Electrons between the atoms, as in an electride, count as an atom's unless the density has a maximum there."], "values": {"mean_charges_e": {"Y": 1.65, "Mg": 1.15, "Pd": -1.87}, "charges_of_unlike_sites_e": {"Pd1": -1.27, "Pd2": -2.17}, "mean_basin_volumes_Å3": {"Y": 16.6, "Mg": 11.0, "Pd": 30.3}}, "structure": {"cell": {"a": 9.759, "b": 4.293, "c": 7.281, "beta": 106.55}, "sites": [["Y", "4i", 0.3713, 0, 0.1782], ["Mg", "4i", 0.1316, 0, 0.4224], ["Pd", "2a", 0, 0, 0], ["Pd", "4i", 0.3224, 0, 0.7739]], "relaxed_in": "r²SCAN", "starting_structure": "a calculated one from the Alexandria database"}, "ground_state": {"method": "r²SCAN", "program": "our DFT code", "energy_above_hull_meV_per_atom": 51, "magnetic_order": "none"}, "run_times": {"this_property": ["Our DFT code, r²SCAN single point with Bader charges (7 atoms, 576 k-points): 28 s on 4 vCPUs (AMD EPYC)."]}}